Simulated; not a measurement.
{"formula": "AmB4O8", "space_group": "C2/c", "property": "refractive index and optical absorption", "method": {"name": "r²SCAN by independent particles, moved to HSE06's gap, without excitons, local fields, phonons or spin–orbit coupling", "program": "dft", "known_error": "In our test on PbTe, whose gap spin–orbit coupling nearly closes, this method falsely made it a solar cell of 28% efficiency."}, "notes": ["Spin–orbit coupling, which is left out, splits a partly filled f shell, and may change the gap and this spectrum markedly.", "The onsets share the error of HSE06's gap. We have no test on such magnets, and in our tests on four magnetic dioxides of actinides HSE06 missed the measured gap by 0.3 eV on average.", "Coordinates of k are in the reciprocal axes of the conventional cell.", "The remaining notes are on the crystal's structure and ground state.", "Nearly all the compounds of Am from which the hull is built are copies of like elements' compounds, so a missing competing phase is likelier than usual.", "A partly filled 5f shell has several states in r²SCAN, and a calculation can end in one that is up to 0.1 eV per atom above the lowest, with another gap and another ranking of the magnetic orders. In our tests against measurement, r²SCAN bound trivalent americium too weakly, by about 0.8 eV for each Am atom, and tetravalent by 0.4. So it can make americium divalent where it really isn't.", "r²SCAN puts the filled 5f levels of americium too high and the empty ones too low, so the real gap may be much wider than r²SCAN's, as it was by 1.5 to 2 eV in our tests of three dioxides.", "The ground state's two gaps alone don't show whether spin–orbit coupling has inverted the bands.", "With spin–orbit coupling a gap in r²SCAN is usually too narrow, unless the bands are inverted, so it needn't be nearer the real one than the gap without.", "r²SCAN can choose the wrong magnetic order, or give one to a crystal that really has none."], "caution": "Some of these results are doubtful; see the notes after them.", "values": {"refractive_index_at_long_wavelengths": 2.18, "electronic_permittivity": 4.73, "refractive_index_at_589_nm": 2.65, "refractive_index_at_589_nm_by_polarisation": {"nearly perpendicular to the bc plane": 2.29, "along b": 2.47, "at 8° from c": 3.13}, "birefringence_at_long_wavelengths": 0.26, "birefringence_at_589_nm": 0.839, "abbe_number": null, "onset_of_direct_absorption_at_1_per_μm_eV": 1.91, "onset_above_band_gap_eV": 0.04, "onset_of_direct_absorption_at_10_per_μm_eV": 2.07, "direct_absorption_at_589_nm_per_μm": 9.6, "efficiency_of_an_ideal_solar_cell_0.5_μm_thick_by_direct_absorption_percent": 24.3}, "structure": {"cell": {"a": 15.791, "b": 4.232, "c": 7.263, "beta": 113.63}, "sites": [["Am", "4e", 0, 0.1501, 0.25], ["B", "8f", 0.1404, 0.3096, 0.9984], ["B", "8f", 0.1947, 0.2004, 0.7053], ["O", "8f", 0.0518, 0.2232, 1.0011], ["O", "8f", 0.1317, 0.1959, 0.8039], ["O", "8f", 0.1538, 0.3542, 0.5138], ["O", "8f", 0.2167, 0.1409, 0.1691]], "relaxed_in": "r²SCAN", "starting_structure": "a guess, made by putting other elements into another crystal's structure, with its cell estimated from like compounds, by learned potentials and a fit to DFT's volumes"}, "ground_state": {"method": "r²SCAN", "program": "dft", "energy_above_hull_meV_per_atom": 16, "magnetic_order": "ferromagnetic", "kind_of_order_is_decided_in_this_method": false}, "notes_on_the_results": {"notes": ["Spin–orbit coupling takes much of r²SCAN's gap, so this spectrum, which lacks it, may be far from the real one.", "Every transition is moved up by 1.30 eV, which makes the least direct gap 1.87 eV, as in HSE06. That is also its band gap, to within 0.02 eV.", "The transition across r²SCAN's least direct gap, at a point near k = (1, 0.23, 0), is forbidden or nearly so: its Kane energy 2|p|²/m is under 0.01 eV. No transition at that point up to 3.0 eV higher has a mean Kane energy of 1 eV.", "The polarisations' onsets lie close together: their spread, from where one reaches 1 per μm to where all do, is 0.06 eV.", "Up to 9 eV, the mean ε₂, smoothed by 0.1 eV, has peaks of 4.3 at 2.4 eV, 1.5 at 5.2 eV and 1.0 at 8.0 eV.", "Light of 589 nm lies above the direct gap, so the index there is the real part of a complex one, which we haven't tested and which can change fast with the wavelength. The mean index doesn't rise from 656 nm to 486, where it is 2.64 and 2.37, so it has no Abbe number.", "Sunlight (AM1.5G) offers 17.9 mA/cm² above the band gap of 1.86 eV, of which a film 500 nm thick on a mirror, with no reflection at its front, absorbs 16.9. With only the radiative loss of a perfect absorber with that gap, a film's efficiency would be 24.3%. That is as uncertain as the absorption near the edge.", "The shift exceeds the gap that it corrects, so the strength of the absorption near the edge is uncertain. Where that absorption is strong, the index is uncertain too, even at long wavelengths. In a magnet one shift for all transitions is crude, and those within an ion's own shell, which colour many such crystals, are missing. With Am, spin–orbit coupling could lower the edge by anything from almost nothing to about 1.2 eV, and no value from this spectrum is corrected for that. If p, d or f levels of Am form a band edge, spin–orbit coupling mixes them, which can brighten a weak or forbidden transition, though not one that parity forbids. r²SCAN misplaces the f levels of Am, so the transitions from or to them are unreliable.", "The remaining notes are on the crystal's structure and ground state.", "The ground state's moments on americium are the spins alone, without the orbital moments that spin–orbit coupling brings. The real moments on americium, and their order, may be quite different, or they may vanish.", "The magnetic order is undecided, since the lowest states are too close to rank with confidence.", "The gap depends on the order: in r²SCAN and on the same k-points, another state, with opposed spins and no net moment, has a gap that is 0.06 eV wider."]}, "run_times": {"this_property": ["HSE06 single point with band energies, 2 runs (26 atoms, 36 k-points, bands at 7 k-points, spin-polarised): 4.4 to 6.2 min each on 16 vCPUs.", "PBEsol+U single point, 2 runs (26 atoms, 12 k-points, spin-polarised): 27 to 35 s each on 4 vCPUs (Intel Xeon).", "PBEsol+U search for the lowest filling of the orbitals (26 atoms, 12 k-points, spin-polarised, light settings): 1.8 min on 4 vCPUs (Intel Xeon).", "r²SCAN single point with independent-particle optics, 2 runs (26 atoms, 200 k-points, spin-polarised): 46 s (1 k-point for the optics, 55 empty bands) and 13 min (83 empty bands, k·p interpolation between the k-points) on 16 vCPUs (Intel Xeon).", "Together these used 6.7 vCPU-hours."]}}